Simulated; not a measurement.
{"formula": "Cu2HgSnTeS3", "space_group": "Cm", "property": "relaxed structure and formation energy", "method": {"name": "r²SCAN", "program": "dft", "known_error": "On compounds other than oxides and halides in our tests, it missed measured formation enthalpies by 0.06 eV per atom and volumes by 1.6% on average. Its competing phases and elements may have used any of our builds. Put on one zero, their energies agreed within 0.13 meV per atom in nine of ten, but about one magnetic run in fifty ended in another state."}, "notes": ["A learned potential took the relaxation's first steps, and DFT finished it. No distortion of lower symmetry was looked for, except any that an order of spins or orbitals brings, so the crystal may be unstable against one.", "The values with spin–orbit coupling rest on a further run, with no atom moved. All the others leave it out.", "The hull is built from a list of measured and predicted phases of these elements, in the same method. Most of those were relaxed by a learned potential and then loosely by DFT, which in a few left the potential's cell as it was.", "In our tests the cohesive energies of 22 transition metals missed by 0.4 eV per atom on average, and a compound carries its elements' errors in proportion.", "A label such as S1 counts that element's sites, in the structure's order.", "Our list of phases has no other structure of this formula, so none was compared.", "r²SCAN puts Cu's and Ag's filled d levels too high, so such a compound's gap is typically 0.6 to 1.1 eV too narrow, and can close."], "caution": "Some of these results are doubtful; see the notes after them.", "structure": {"cell": {"a": 8.133, "b": 8.127, "c": 6.918, "beta": 125.11}, "sites": [["Cu", "4b", 0, 0.2234, 0], ["Hg", "2a", 0.4889, 0, 0.4655], ["Sn", "2a", 0.9668, 0, 0.4674], ["Te", "2a", 0.3774, 0, 0.7744], ["S", "2a", 0.8794, 0, 0.7538], ["S", "4b", 0.3453, 0.2612, 0.1969]], "relaxed_in": "r²SCAN", "before_relaxation": {"source": "a calculated one from the Open Quantum Materials Database", "space_group": "Cm", "cell": {"a": 8.202, "b": 8.187, "c": 6.967, "beta": 125.12}, "sites": [["Cu", "4b", 0, 0.2246, 0], ["Hg", "2a", 0.4938, 0, 0.4679], ["Sn", "2a", 0.9672, 0, 0.4662], ["Te", "2a", 0.3791, 0, 0.7747], ["S", "2a", 0.8821, 0, 0.7566], ["S", "4b", 0.3441, 0.2602, 0.1944]]}}, "values": {"formation_energy_eV_per_atom": -0.311, "energy_above_hull_meV_per_atom": 70, "cohesive_energy_eV_per_atom": 3.14, "band_gap_eV": 0.0, "states_at_fermi_level_per_eV_per_atom": 0.005, "unenhanced_sommerfeld_coefficient_mJ_per_K2_per_mol_of_atoms": 0.012, "density_g_per_cm3": 5.95, "volume_Å3_per_atom": 23.38, "magnetic_order": "none", "formation_energy_with_spin_orbit_eV_per_atom": -0.312, "band_gap_with_spin_orbit_eV": 0.0, "states_at_fermi_level_with_spin_orbit_per_eV_per_atom": 0.002, "dimensions_of_bonding": 3, "is_polar": true, "nearest_neighbours_Å": {"Cu–S": 2.29, "Sn–S": 2.46, "Cu–Te": 2.59, "Hg–S": 2.6}, "neighbours": {"Cu": "3 S (1 at 2.29 and 2 at 2.33 Å) and 1 Te at 2.59 Å [CuS₃Te, with angles of 99, 109, 113 and 122°]", "Hg": "3 S (1 at 2.60 and 2 at 2.61 Å) and 1 Te at 2.76 Å [HgS₃Te tetrahedron, angles 102 to 113°]", "Sn": "3 S (1 at 2.46 and 2 at 2.47 Å) and 1 Te at 2.74 Å [SnS₃Te tetrahedron, angles 99 to 116°]", "Te": "2 Cu at 2.59 Å, 1 Sn at 2.74 Å and 1 Hg at 2.76 Å", "S1": "2 Cu at 2.29 Å, 1 Sn at 2.46 Å and 1 Hg at 2.60 Å", "S2": "2 Cu at 2.33 Å, 1 Sn at 2.47 Å and 1 Hg at 2.61 Å"}, "shortest_distances_of_other_pairs_Å": {"Cu–Cu": 3.63, "Cu–Hg": 3.84, "Cu–Sn": 3.85, "Hg–Sn": 3.88}, "lowest_mixture_of_other_formulas": [{"formula": "Cu3SnS4", "space_group": "I-42m", "share_of_atoms": 0.667, "formation_energy_eV_per_atom": -0.435, "structure_is_from": "Alexandria"}, {"formula": "HgTe", "space_group": "F-43m", "share_of_atoms": 0.25, "formation_energy_eV_per_atom": -0.2, "structure_is_from": "the Materials Project"}, {"formula": "SnS", "space_group": "Pnma", "share_of_atoms": 0.083, "formation_energy_eV_per_atom": -0.488, "structure_is_from": "the Materials Project"}], "energy_above_that_mixture_meV_per_atom": 70}, "notes_on_the_results": {"notes": ["The states at the Fermi level are averaged over about 0.1 eV. The mesh of k-points doesn't resolve so few, so they and the Sommerfeld coefficient are only rough.", "Through its 1 Te and 3 S, Cu shares corners with 4 Cu (Cu–S/Te–Cu 105 to 123°), 4 Hg and 4 Sn. Through its 1 Te and 3 S, Hg shares corners with 8 Cu and 4 Sn. Through its 1 Te and 3 S, Sn shares corners with 8 Cu and 4 Hg.", "The formation energy is relative to fcc Cu, solid Hg, grey Sn, trigonal Te and orthorhombic S₈.", "No lower state came from starting with parallel spins.", "Any gap is under 0.05 eV, as the valence and conduction bands touch or nearly do. They are at most 0.01 eV apart.", "With spin–orbit coupling any gap is at most 0.04 eV."]}, "run_times": {"relaxation_and_ground_state": ["The learned potential PET-MAD, first guess at the structure, which DFT may not use (8 atoms): 17 s on 4 vCPUs (AMD EPYC).", "r²SCAN single point, 4 runs (8 atoms): from 14 s (60 k-points, spin-polarised) to 56 s (180 k-points, spin-polarised, light settings) on 4 vCPUs, summing to 1.9 min.", "r²SCAN single point (8 atoms, 432 k-points): 23 s on 16 vCPUs (AMD EPYC).", "r²SCAN relaxation (8 atoms, 200 k-points, 6 steps): 15 s on 16 vCPUs (AMD EPYC).", "r²SCAN single point with band energies, 2 runs (8 atoms, 245 k-points): 24 s (bands at 294 k-points) and 53 s (bands at 1,162 k-points) on 16 vCPUs (AMD EPYC).", "r²SCAN single point with band energies (8 atoms, 245 k-points, bands at 15 k-points): 56 s on 4 vCPUs (Intel Xeon).", "r²SCAN single point with density of states (8 atoms, 100 k-points, 800-point k-mesh for the density of states): 12 s on 16 vCPUs (AMD EPYC).", "r²SCAN+SOC single point with density of states (8 atoms, 100 k-points, 800-point k-mesh for the density of states): 84 s on 16 vCPUs (AMD EPYC).", "r²SCAN+SOC single point with band energies (8 atoms, 100 k-points, bands at 11 k-points): 16 s on 16 vCPUs (AMD EPYC).", "Together these used 73 vCPU-minutes."]}}